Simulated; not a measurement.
{"formula": "Rb4MnS4", "space_group": "P4_2/nmc", "property": "magnetic ground state among collinear orders", "method": {"name": "r²SCAN+rVV10", "program": "dft", "known_error": "On metals of V to Ni other than oxides and halides in our tests, it told rightly whether a magnet has a net moment or is an antiferromagnet in 82 of 96, made strong magnets' net moments 14% too large on average, and gave moments to 13 of 22 that have no magnetic order. Its competing phases and elements may have used any of our builds. Put on one zero, their energies agreed within 0.13 meV per atom in nine of ten, but about one magnetic run in fifty ended in another state."}, "notes": ["The moments are spins alone, and a site's is that within a sphere whose radius is about 0.4 of its atom's shortest bond.", "The polarisation is averaged over about 0.1 eV.", "r²SCAN+rVV10 can give a metal moments that are too large, or that the real one lacks, and can choose the wrong order."], "caution": "Some of these results are doubtful; see the notes after them.", "values": {"magnetic_order": "ferromagnetic", "kind_of_order_is_decided_in_this_method": false, "net_moment_μB_per_formula_unit": 3.0, "magnetisation_T": 0.12, "site_moments_μB": {"Mn": 2.75, "S": -0.03}, "spin_polarisation_at_fermi_level_percent": 100, "whole_band_gap_of_the_insulating_spin_eV": 2.37, "list_of_orders_from_another_structure_or_filling": [{"order": "parallel spins", "energy_meV_per_magnetic_atom": 0}, {"order": "spins opposed in all of the Mn–Mn pairs at 6.80 Å and half at 7.29 Å", "energy_meV_per_magnetic_atom": 4.3}, {"order": "spins opposed in none of the Mn–Mn pairs at 6.80 Å and half at 7.29 Å", "energy_meV_per_magnetic_atom": 6.5}, {"order": "spins opposed in none of the Mn–Mn pairs at 6.80 Å and all at 7.29 Å", "energy_meV_per_magnetic_atom": 14.5}]}, "structure": {"origin_choice": 2, "cell": {"a": 9.121, "c": 6.796}, "sites": [["Rb", "8g", 0.25, 0.027, 0.598], ["Mn", "2a", 0.75, 0.25, 0.75], ["S", "8g", 0.25, 0.544, 0.0818]], "relaxed_in": "r²SCAN+rVV10", "starting_structure": "a calculated one from the Alexandria database"}, "ground_state": {"method": "r²SCAN+rVV10", "program": "dft", "energy_above_hull_meV_per_atom": 54}, "notes_on_the_results": {"notes": ["By their coarse meshes of k-points, the list's energies can be several meV off.", "The runs in the list of orders had another structure, spin state or filling of the orbitals than the ground state, so their energies don't measure the coupling of its spins.", "The magnetic order is undecided, since the lowest states are too close to rank with confidence. One of them has opposed spins and no net moment, and the values are for another.", "This is the lowest state found from 13 collinear starts. The list's distances and energies, per Mn, are from rougher runs with fewer k-points, on one structure close to the final one. With the two compared states relaxed and with the full k-points, the best other state (spins opposed in none of the pairs at 6.80 Å and half at 7.29 Å) lies 2.1 meV per Mn higher.", "Parallel spins gain 25 meV per Mn on leaving the crystal's symmetry, under which the electrons share a degenerate level's orbitals equally. That comes from filling some of those orbitals rather than others, together with the distortion, and mostly from the filling if the atoms hardly move.", "A distortion to a lower symmetry strains the crystal by up to 2.2% and shifts atoms by up to 0.08 Å, which is averaged out in the structure that is given. Before that averaging, Mn has 4 S (2 at 2.19 and 2 at 2.22 Å).", "It is a half-metal, with its gap in the minority spin.", "The ground state's bands, in r²SCAN+rVV10, touch or overlap only slightly, and that functional can close a real gap."]}}